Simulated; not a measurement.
{"material": "amorphous SiO₂/largely crystalline HfO₂ with an oxide layer of 50% B and 50% Ce", "family": "dipole layers between amorphous silica and largely crystalline hafnia", "design": {"dopant": "B", "codopant": "Ce", "share": 50}, "added_cations_1e14_per_cm2": {"B": 3.63, "Ce": 3.63}, "method": "Learned potentials made this structure. NEP89 quenched the two films, and PET-MAD relaxed them, and then, with every mass set to 25 u, melted the middle of the stack at 5000 K, held it at 3200 K for 4.5 ps, cooled it to 1400 K in 9 ps and then to 100 K, and relaxed it. r²SCAN at 500 eV (PAW, Γ point, dipole correction) then relaxed it for up to 12 steps, towards 0.12 eV/Å. Atoms tagged 0 stayed where the potentials put them, and those tagged 2 moved as one body. The undoped stacks' and crystalline oxides' values were calculated beforehand in the DFT code, with the same PAW files. A threshold shift is the vacuum step of a blank, which is the same stack with a layer of HfO₂, less this stack's.", "check_against_measurements": "This method missed its check: for six elements, differences between mean shifts were 0.32 V off, where 0.25 was allowed and predicting no change gives 0.44. That supports a large change's direction, and not its size. The other quantities are unchecked. No measured shift was compared for B. No measured shift was compared for Ce.", "limits": "There is no silicon channel, gate metal or fixed charge, and the layer was put at the interface by hand. The potentials have no explicit long-range electrostatics. PET-MAD's energies favour large dipoles more than r²SCAN's do, so it probably exaggerates differences between layers. The slab's free faces can set its gap. The melt's height is fixed by an assumed volume for each oxide, which the added thickness mostly repeats.", "note": "This is one small glass. Its step scatters from glass to glass by 0.6 to 1.2 V, depending on the layer, so only the mean of many is a prediction. A state's shares are as the DFT code divides it among the atoms, and another division would give other shares.", "zero_of_the_shifts": "The blank only adds HfO₂ to HfO₂, which should shift nothing, yet its vacuum step lies 0.26 ± 0.05 V from that of the stack with no layer, for an unknown cause. So the zero of these shifts is unsure by about that much, and those from the blank were mostly more negative than the measured ones.", "threshold_shift_of_all_cells_V": {"mean": -0.518, "standard_error": 0.064, "cells": 124, "mean_from_the_stack_with_no_layer": -0.257}, "r2SCAN": {"vacuum_step_hafnia_less_silica_eV": -0.739, "slab_gap_eV": 1.202, "highest_filled_state_shares": {"Si": 0.0, "O": 0.95, "Hf": 0.04, "Ce": 0.0, "B": 0.0}, "lowest_empty_state_shares": {"Si": 0.0, "O": 0.03, "Hf": 0.0, "Ce": 0.97, "B": 0.0}, "threshold_shift_V": -0.801, "largest_force_left_eV_per_angstrom": 0.063, "dopants": {"B": {"effective_coordination_number": 3.24, "oxygen_bond_angstrom": 1.397, "share_of_its_oxygens_on_Si": 0.38, "share_of_its_oxygens_on_Hf": 0.54}, "Ce": {"effective_coordination_number": 4.64, "oxygen_bond_angstrom": 2.211, "share_of_its_oxygens_on_Si": 0.39, "share_of_its_oxygens_on_Hf": 0.67}}, "Si_O_Si_bridges": 40, "oxygens_on_one_Si": 16, "O_O_bonds": 0}, "structure_from_the_learned_potentials": {"cell_angstrom": [10.5, 10.5, 30.0], "elements": "Si O Si O O O O Si Si Si O Si Si O O O O O Si O O O Si Si O O Si O O Si Si O Si O O O O O Si O O Si O O O O O Si Si O O O O Si Si O O O O O O Si Si O O O O Si O Si O O O Hf Hf O Hf Hf O Hf Hf O O O O O O O O O Hf Hf Hf O O O O O O O Hf Hf Hf Hf O O O O Hf O O O Hf O O Hf O O O O O Hf O O O O O Hf O O O O Hf O Hf Hf Hf Hf O O O O O Hf O O O O O Ce Ce Ce O B O O B O O O Ce O O B O B", "tags": "1111100100001101100111010101011000010011100001010010110000011100101110112221112112112111112221111212111212121111121222121121221211121111121112211111111111111111111111", "positions_angstrom": [[7.488, 6.85, 10.197], [6.127, 9.181, 13.995], [2.052, 5.113, 11.949], [5.867, 2.616, 19.521], [7.18, 0.45, 10.102], [4.228, 0.771, 6.331], [3.615, 0.023, 8.686], [10.127, 6.09, 10.393], [8.544, 1.323, 6.447], [1.654, 8.799, 6.951], [7.317, 7.693, 6.428], [6.32, 3.353, 6.483], [7.876, 2.453, 13.813], [9.393, 4.661, 10.671], [10.498, 6.438, 8.872], [7.049, 5.636, 11.193], [7.839, 3.669, 12.731], [3.289, 8.769, 6.782], [4.272, 9.977, 7.301], [6.666, 8.151, 10.586], [9.203, 9.282, 16.079], [7.011, 6.398, 15.576], [1.027, 1.058, 6.162], [5.84, 3.14, 9.459], [3.034, 5.487, 8.348], [5.132, 4.583, 9.461], [7.544, 6.204, 7.071], [9.005, 7.224, 10.653], [8.376, 9.32, 8.311], [5.732, 0.657, 10.828], [7.918, 4.263, 11.239], [3.107, 3.1, 7.457], [0.102, 6.146, 7.293], [7.594, 2.522, 5.899], [7.888, 10.376, 6.031], [10.276, 2.164, 11.327], [9.104, 5.886, 6.764], [1.35, 9.315, 8.493], [2.207, 2.363, 15.452], [9.706, 10.294, 10.244], [0.912, 6.093, 11.342], [2.081, 4.222, 7.993], [1.308, 1.248, 7.768], [0.946, 4.78, 6.985], [2.177, 1.953, 5.384], [1.826, 3.511, 11.821], [8.712, 1.345, 8.092], [5.092, 8.25, 10.916], [7.343, 9.203, 7.031], [6.665, 4.953, 6.491], [5.791, 1.002, 12.39], [1.139, 9.95, 5.904], [4.801, 9.821, 10.738], [3.988, 5.701, 9.664], [8.544, 0.18, 9.215], [5.803, 9.532, 7.423], [6.145, 2.661, 7.962], [0.892, 7.412, 6.643], [7.179, 6.339, 8.65], [6.424, 2.379, 14.571], [1.326, 3.589, 9.318], [1.155, 2.609, 10.626], [2.012, 0.276, 8.879], [4.918, 3.121, 5.646], [3.387, 5.398, 11.125], [10.025, 1.533, 5.802], [1.824, 1.098, 10.291], [10.336, 8.51, 15.147], [7.272, 3.236, 10.199], [3.613, 2.255, 6.157], [4.404, 7.269, 9.8], [8.438, 1.048, 13.293], [2.048, 9.683, 22.767], [9.054, 8.012, 23.897], [0.314, 5.575, 22.289], [0.294, 6.493, 20.452], [9.2, 2.676, 21.752], [2.068, 7.369, 19.78], [9.063, 4.586, 22.794], [7.666, 4.044, 19.209], [5.228, 8.098, 20.281], [7.304, 6.767, 24.025], [5.562, 0.13, 16.13], [7.479, 1.074, 21.413], [5.552, 1.619, 23.471], [3.323, 8.847, 20.502], [9.408, 9.428, 19.549], [8.858, 3.071, 14.97], [7.162, 3.393, 17.386], [2.055, 1.989, 19.715], [3.795, 0.284, 23.304], [7.296, 0.283, 23.316], [5.551, 8.02, 23.89], [3.941, 0.749, 17.927], [3.803, 3.689, 21.252], [1.9, 9.524, 18.619], [4.864, 5.727, 17.192], [3.806, 9.206, 24.607], [2.819, 3.601, 14.553], [9.054, 1.616, 23.487], [10.454, 9.626, 17.825], [0.561, 2.754, 18.577], [3.299, 0.232, 19.695], [3.814, 5.578, 22.287], [5.408, 10.148, 19.88], [2.053, 1.62, 23.469], [7.393, 5.858, 20.248], [2.043, 7.113, 22.09], [0.068, 5.82, 17.14], [3.812, 1.184, 21.471], [9.157, 2.78, 19.547], [7.922, 7.889, 17.962], [2.035, 2.707, 21.728], [5.564, 4.592, 22.784], [2.982, 6.868, 17.932], [0.293, 0.282, 23.314], [5.545, 7.112, 22.085], [3.804, 6.765, 24.028], [3.773, 6.322, 20.35], [0.3, 9.202, 24.616], [3.856, 9.484, 13.982], [7.518, 10.303, 19.838], [7.294, 9.204, 24.616], [1.402, 4.771, 18.486], [2.063, 4.59, 22.786], [0.304, 6.761, 24.034], [7.35, 3.609, 21.313], [7.319, 5.576, 22.287], [0.372, 3.766, 21.157], [7.327, 0.457, 18.005], [10.355, 9.029, 13.621], [5.553, 9.684, 22.755], [5.754, 1.716, 17.659], [4.394, 7.867, 16.168], [5.165, 0.625, 14.225], [8.931, 7.271, 19.725], [5.501, 2.722, 21.638], [2.05, 8.015, 23.896], [10.25, 3.724, 16.703], [9.002, 5.461, 18.373], [0.264, 1.292, 21.566], [9.057, 7.108, 22.089], [9.048, 9.679, 22.77], [3.154, 4.629, 17.444], [2.14, 5.589, 13.504], [0.606, 2.22, 15.001], [3.184, 1.14, 15.076], [0.228, 7.502, 18.255], [0.082, 1.064, 17.74], [10.055, 0.212, 12.258], [6.301, 4.586, 15.808], [6.932, 8.556, 16.414], [5.215, 7.839, 18.313], [4.919, 8.73, 13.507], [7.246, 8.432, 20.455], [1.149, 9.121, 15.983], [2.312, 4.873, 14.631], [2.04, 5.358, 15.893], [10.218, 6.92, 15.485], [2.167, 2.78, 17.023], [3.243, 9.602, 16.402], [4.753, 7.846, 12.455], [4.997, 1.954, 10.154], [4.37, 7.085, 17.436], [4.67, 3.291, 16.76], [10.074, 2.972, 15.571]]}, "structure_after_r2SCAN": {"cell_angstrom": [10.5, 10.5, 30.0], "elements": "Si O Si O O O O Si Si Si O Si Si O O O O O Si O O O Si Si O O Si O O Si Si O Si O O O O O Si O O Si O O O O O Si Si O O O O Si Si O O O O O O Si Si O O O O Si O Si O O O Hf Hf O Hf Hf O Hf Hf O O O O O O O O O Hf Hf Hf O O O O O O O Hf Hf Hf Hf O O O O Hf O O O Hf O O Hf O O O O O Hf O O O O O Hf O O O O Hf O Hf Hf Hf Hf O O O O O Hf O O O O O Ce Ce Ce O B O O B O O O Ce O O B O B", "tags": "1111100100001101100111010101011000010011100001010010110000011100101110112221112112112111112221111212111212121111121222121121221211121111121112211111111111111111111111", "positions_angstrom": [[7.502, 6.836, 10.2], [6.362, 9.254, 13.786], [2.086, 5.114, 11.939], [6.353, 2.64, 19.427], [7.168, 0.453, 10.049], [4.228, 0.771, 6.331], [3.615, 0.023, 8.686], [10.128, 6.069, 10.382], [8.544, 1.323, 6.447], [1.654, 8.799, 6.951], [7.317, 7.693, 6.428], [6.32, 3.353, 6.483], [8.215, 2.475, 13.826], [9.38, 4.639, 10.573], [10.498, 6.438, 8.872], [7.073, 5.629, 11.219], [8.018, 3.669, 12.73], [3.289, 8.769, 6.782], [4.272, 9.977, 7.301], [6.693, 8.157, 10.544], [9.604, 9.388, 16.015], [7.454, 6.528, 15.523], [1.027, 1.058, 6.162], [5.821, 3.152, 9.455], [3.034, 5.487, 8.348], [5.144, 4.608, 9.443], [7.544, 6.204, 7.071], [9.018, 7.206, 10.668], [8.376, 9.32, 8.311], [5.754, 0.708, 10.807], [7.944, 4.252, 11.23], [3.107, 3.1, 7.457], [0.102, 6.146, 7.293], [7.594, 2.522, 5.899], [7.888, 10.376, 6.031], [10.317, 2.195, 11.319], [9.104, 5.886, 6.764], [1.35, 9.315, 8.493], [2.629, 2.482, 15.384], [9.722, 10.323, 10.235], [0.9, 6.046, 11.348], [2.081, 4.222, 7.993], [1.308, 1.248, 7.768], [0.946, 4.78, 6.985], [2.177, 1.953, 5.384], [1.897, 3.503, 11.817], [8.712, 1.345, 8.092], [5.13, 8.277, 10.899], [7.343, 9.203, 7.031], [6.665, 4.953, 6.491], [5.927, 1.164, 12.329], [1.139, 9.95, 5.904], [4.836, 9.857, 10.786], [4.003, 5.73, 9.644], [8.544, 0.18, 9.215], [5.803, 9.532, 7.423], [6.145, 2.661, 7.962], [0.892, 7.412, 6.643], [7.179, 6.339, 8.65], [6.805, 2.364, 14.647], [1.342, 3.594, 9.318], [1.199, 2.627, 10.623], [2.012, 0.276, 8.879], [4.918, 3.121, 5.646], [3.402, 5.43, 11.1], [10.025, 1.533, 5.802], [1.835, 1.096, 10.296], [10.705, 8.572, 15.095], [7.227, 3.219, 10.248], [3.613, 2.255, 6.157], [4.413, 7.303, 9.787], [8.703, 1.035, 13.328], [2.521, 9.728, 22.697], [9.527, 8.056, 23.827], [0.788, 5.62, 22.219], [0.761, 6.536, 20.39], [9.669, 2.727, 21.687], [2.544, 7.377, 19.722], [9.537, 4.63, 22.725], [8.128, 4.115, 19.142], [5.699, 8.152, 20.225], [7.778, 6.812, 23.955], [5.988, 0.147, 16.066], [7.939, 1.136, 21.346], [6.026, 1.664, 23.402], [3.761, 8.896, 20.366], [9.874, 9.53, 19.503], [9.281, 3.14, 14.868], [7.606, 3.526, 17.297], [2.514, 2.053, 19.642], [4.268, 0.329, 23.234], [7.77, 0.328, 23.246], [6.025, 8.065, 23.821], [4.433, 0.847, 17.865], [4.282, 3.735, 21.182], [2.373, 9.689, 18.43], [5.29, 5.823, 17.053], [4.28, 9.251, 24.537], [3.223, 3.737, 14.494], [9.528, 1.66, 23.418], [10.87, 9.724, 17.759], [1.013, 2.839, 18.535], [3.771, 0.311, 19.615], [4.288, 5.623, 22.218], [5.865, 10.193, 19.818], [2.527, 1.664, 23.4], [7.85, 5.93, 20.187], [2.516, 7.158, 22.021], [0.503, 5.919, 17.101], [4.278, 1.235, 21.401], [9.606, 2.837, 19.475], [8.433, 7.997, 17.927], [2.511, 2.754, 21.666], [6.038, 4.637, 22.714], [3.464, 7.001, 17.858], [0.767, 0.326, 23.244], [6.018, 7.157, 22.015], [4.278, 6.81, 23.958], [4.247, 6.348, 20.266], [0.773, 9.246, 24.546], [4.106, 9.526, 14.031], [7.962, 10.378, 19.764], [7.767, 9.249, 24.546], [1.867, 4.873, 18.426], [2.537, 4.634, 22.716], [0.778, 6.806, 23.964], [7.819, 3.67, 21.235], [7.793, 5.621, 22.217], [0.845, 3.811, 21.071], [7.774, 0.495, 17.908], [10.66, 9.042, 13.546], [6.027, 9.729, 22.685], [6.232, 1.805, 17.536], [4.894, 8.009, 16.14], [5.511, 0.667, 14.19], [9.398, 7.348, 19.693], [5.981, 2.764, 21.572], [2.524, 8.06, 23.826], [10.662, 3.828, 16.624], [9.472, 5.536, 18.347], [0.739, 1.344, 21.501], [9.531, 7.153, 22.019], [9.521, 9.724, 22.7], [3.597, 4.727, 17.374], [2.22, 5.613, 13.475], [1.035, 2.325, 14.933], [3.589, 1.243, 15.02], [0.719, 7.604, 18.205], [0.542, 1.162, 17.665], [10.289, 0.21, 12.21], [6.714, 4.71, 15.716], [7.334, 8.651, 16.408], [5.754, 7.843, 18.263], [5.118, 8.783, 13.45], [7.713, 8.512, 20.406], [1.54, 9.191, 15.869], [2.622, 4.972, 14.588], [2.459, 5.494, 15.847], [10.588, 6.992, 15.446], [2.604, 2.897, 16.951], [3.608, 9.68, 16.38], [4.841, 7.862, 12.445], [4.958, 1.96, 10.112], [4.85, 7.184, 17.362], [5.107, 3.386, 16.691], [10.496, 3.068, 15.5]]}, "run_times": ["melt and quench of 2 cells with the learned potential PET-MAD, 64 runs (166 atoms): 3,548 to 6,232 s each on 4 vCPUs (AMD EPYC, Intel Xeon).", "r²SCAN relaxation, 127 runs (166 atoms): 503 to 9,206 s each on 16 vCPUs (AMD EPYC, Intel Xeon).", "HSE06 single point, 4 runs (166 atoms): 653 to 1,732 s each on 16 vCPUs (AMD EPYC, Intel Xeon)."]}